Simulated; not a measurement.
{"formula": "La6RhIr2N", "space_group": "R3", "property": "optical response and colour of a metal", "method": {"name": "r²SCAN", "program": "dft", "known_error": "In our tests on 21 metals, its reflectance near 633 nm missed the measured one by 4 percentage points in the median, but by 19 to 28 in copper, TiN and AuAl₂, and in an earlier test by 38 in VN."}, "notes": ["The spectrum is that of independent particles, without local fields or spin–orbit coupling. The free electrons' damping isn't calculated, but taken as 0.1 eV. The transitions between bands are smeared by 0.1 eV, and their lifetimes, which would smooth peaks and dips, are left out.", "A reflectance is a flat surface's at normal incidence, and the colour is that of its mirror reflection in daylight. They and ε are means over polarisations. The film is free-standing and has that mean ε, and the sunlight is AM1.5G. The sphere is far smaller than the wavelength, and a value for a range is a mean over photon energy. The dip is the lowest clear local minimum from 390 to 750 nm, and its place is only rough.", "r²SCAN misplaces the f levels of La, so the transitions from or to them are unreliable.", "The lowest plasmon is taken as the first energy at which ε₁ rises through zero with an ε₂ under 2, or under 5 if that zero is sharp. The strongest peak of energy loss can lie far higher. Over 8 eV ε₁ often grazes zero, so the plasmon can be many eV wide, and another zero could have counted. Its energy hasn't been tested against measurement."], "structure": {"cell": {"a": 7.054, "c": 19.491}, "sites": [["La", "9b", 0.0108, 0.7061, 0], ["La", "9b", 0.0348, 0.3473, 0.5055], ["Rh", "3a", 0, 0, 0.4129], ["Ir", "3a", 0, 0, 0.1026], ["Ir", "3a", 0, 0, 0.5917], ["N", "3a", 0, 0, 0.9091]], "relaxed_in": "r²SCAN", "starting_structure": "a calculated one from the Alexandria database"}, "values": {"unscreened_plasma_energy_of_free_electrons_eV": 0.86, "least_unscreened_plasma_energy_over_polarisations_eV": 0.73, "polarisation_of_plasmon_and_onset": "across c", "lowest_plasmon_eV": 10.96, "interband_onset_eV": null, "reflectance_percent": {"450 nm": 43, "550 nm": 46, "633 nm": 41, "650 nm": 41}, "permittivity_at_633_nm": {"ε1": 6.0, "ε2": 13}, "dip_in_reflectance": {"wavelength_nm": 650, "reflectance_percent": 41}, "interband_ε2": {"0.5 eV": 55, "0.75 eV": 38, "1 eV": 29, "1.25 eV": 21, "1.5 eV": 19, "2 eV": 13, "3 eV": 14, "5 eV": 7.9}, "colour_CIELAB": {"L*": 72, "a*": -2, "b*": 1, "C*": 3}, "sunlight_absorbed_by_an_opaque_piece_percent": 51, "daylight_through_a_10_nm_film_percent": 30, "width_of_hyperbolic_range_eV": 0.0, "absorption_of_a_small_sphere_in_water_um2_per_um3": {"400 to 700 nm": 14, "700 to 1350 nm": 6.7}, "mean_interband_ε2_from_800_to_2500_nm": 30}, "ground_state": {"method": "r²SCAN", "program": "dft", "energy_above_hull_meV_per_atom": 98, "magnetic_order": "none"}, "notes_on_the_results": {"notes": ["The free electrons' plasma energy is 0.86 eV (0.9 across c and 0.7 along c). The plasmon is given for light polarised across c, where the crystal conducts best. That polarisation's ε₁ first rises through zero at 0.44 eV, but with an ε₂ of 68 that is too damped to count as a plasmon. The lowest zero that is sharp, or has little loss, is the plasmon at 10.96 eV.", "For light polarised across c, the ε₂ of the transitions between bands is already over 1 at 0.3 eV, the lowest energy that is looked at, so no onset is given. A clear window, in which it stays under 1 just above the plasmon, is looked for only where the plasmon lies under 5 eV.", "At 633 nm, depending on the polarisation, it reflects 39% across c and 45% along c, a contrast of 6 points.", "Between 0.5 and 5 eV, a small sphere of it in water absorbs with its most prominent peak at 1.82 eV, where its cross-section for each volume is 12 μm² per μm³ and ε is 0.12 + 14i for the polarisation that absorbs most. By 5 eV that cross-section has risen further, to 67. The sphere's plasmon needs ε₁ near −3.5 and a small ε₂.", "From 3.43 eV to 3.75 eV, ε₁ is negative for one polarisation and positive for another, and that is the widest of several such stretches. But to count as hyperbolic it has to be larger in size than ε₂ in both, and no such range is 0.05 eV wide. Within that stretch it comes nearest at 3.62 eV, where ε is 1.0 + 14i across c and −0.84 + 12i along c."]}, "run_times": {"this_property": ["r²SCAN single point with independent-particle optics (10 atoms, 6×6×6 k-mesh, 226 bands, k·p interpolation between the k-points): 4.5 min on 4 vCPUs (Intel Xeon)."]}}